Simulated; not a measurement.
{"formula": "AgMgInSe3", "space_group": "Cm", "property": "band gap under pressure", "method": {"name": "r²SCAN+rVV10, from cells of slightly less and more volume with the shape and atoms relaxed, at 0 K", "program": "dft", "known_error": "In our tests of r²SCAN on nine mostly stiff crystals without moments, the gap's dE/d ln V was on average 1.0 eV from the measured one and its dE/dP 7 meV per GPa, though a soft crystal's error per GPa can be many times that."}, "notes": ["The remaining notes are on the crystal's structure and ground state.", "r²SCAN+rVV10 puts Cu's and Ag's filled d levels too high, so such a compound's gap is typically 0.6 to 1.1 eV too narrow, and can close."], "values": {"gap_slope_with_pressure_meV_per_GPa": 41.0, "gap_slope_with_log_volume_eV": -2.13, "least_direct_gap_slope_with_log_volume_eV": -2.15, "hydrostatic_bulk_modulus_GPa": 52.0}, "structure": {"cell": {"a": 14.105, "b": 4.231, "c": 6.042, "beta": 115.62}, "sites": [["Ag", "2a", 0, 0, 0], ["Mg", "2a", 0.3367, 0, 0.3397], ["In", "2a", 0.6652, 0, 0.652], ["Se", "2a", 0.1716, 0, 0.9194], ["Se", "2a", 0.4973, 0, 0.2547], ["Se", "2a", 0.8312, 0, 0.5721]], "relaxed_in": "r²SCAN+rVV10", "starting_structure": "a calculated one, made by putting other elements into a structure from the Materials Project or the Crystallography Open Database and relaxing it with the learned potential PET-OMat"}, "ground_state": {"method": "r²SCAN+rVV10", "program": "dft", "energy_above_hull_meV_per_atom": 26, "band_gap_eV": 0.66, "magnetic_order": "none"}, "notes_on_the_results": {"notes": ["With 2% less and more volume (steps of 0.02 in ln V), and the shape and atoms relaxed, the pressure changes by +1.09 and −0.99 GPa, which is a bulk modulus of 52.0 GPa. Each 1% of volume changes a by 0.30%, b by 0.34% and c by 0.34%, and the angles too.", "The r²SCAN+rVV10 gap changes by +44 meV when squeezed and by −41 meV when stretched, so dE/d ln V is −2.13 eV and dE/dP is 41.0 meV per GPa.", "The least direct gap changes by +44 meV when squeezed and by −42 meV when stretched, so its dE/d ln V is −2.15 eV and its dE/dP is 41.3 meV per GPa."]}, "run_times": {"this_property": ["r²SCAN+rVV10 relaxation in a fixed cell, 7 runs (6 atoms, 243 k-points): from 11 s (3 steps) to 20 s (4 steps) on 16 vCPUs (AMD EPYC), summing to 1.9 min.", "r²SCAN+rVV10 single point with band energies, 3 runs (6 atoms, 135 k-points): from 11 s (bands at 75 k-points) to 12 s (bands at 64 k-points) on 4 vCPUs (AMD EPYC), summing to 35 s.", "Together these used 32 vCPU-minutes."]}}